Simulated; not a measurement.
{"formula": "ScCu2Ga", "space_group": "Fm-3m", "property": "orbital make-up of the electronic states", "method": {"name": "r²SCAN, with Löwdin's projections of the states", "program": "our DFT code", "known_error": "In our tests on 61 crystals, our DFT code and VASP agreed within 0.05 eV on a centre and 1 point on a share nine times in ten, but another choice of orbitals often changes a share by 10 to 60% of itself, and typically moves a centre by 0.1 eV, or by 0.3 for an early metal's d and 0.7 for a metal's p."}, "notes": ["Our DFT code projects the states on free atoms' orbitals, made orthogonal by Löwdin's method, and our own script averages over energy, so counts and shares are approximate.", "A shell's centre is the mean energy of the middle 80% of its filled states, over all its element's atoms, and its marks are the means around their 10% and 90% points. Its count includes its share of the bonds, so a formally empty shell has one too.", "Energies are from the Fermi level, and states are counted down to −12 eV, or −17 for Sc 3d, Ga 4s and Ga 4p. A shell may have gaps between its marks, so its centre is a mean and needn't be a level. Weight in a distant band can pull a mark far out, and the centre too.", "Densities of states are of both spins, and are converged to about 5%, except beside narrow peaks and in dips. Those at the Fermi level are averaged over about 0.1 eV, so beside a steep edge they take in its tail.", "The rest of the states lies in shells that aren't named, such as most elements' outer s, or in no orbital, as between the atoms. Most metals' empty p shells aren't projected on, so their neighbours' counts and shares take in part of that weight.", "The d shell of Sc is wide enough to take in part of the neighbours' states, so its weight in the filled states and at the Fermi level can be too high."], "structure": {"cell": {"a": 6.132}, "sites": [["Sc", "4a", 0, 0, 0], ["Cu", "8c", 0.25, 0.25, 0.25], ["Ga", "4b", 0.5, 0.5, 0.5]], "relaxed_in": "r²SCAN", "starting_structure": "a measured one from the Crystallography Open Database"}, "values": {"filled_shells": {"Sc 3d": {"electrons_per_atom": 2.1, "centre_eV": -2.29, "lower_mark_eV": -5.6, "upper_mark_eV": -0.3}, "Cu 3d": {"electrons_per_atom": 9.7, "centre_eV": -3.41, "lower_mark_eV": -4.2, "upper_mark_eV": -2.5}, "Ga 4s": {"electrons_per_atom": 1.3, "centre_eV": -7.03, "lower_mark_eV": -8.8, "upper_mark_eV": -2.3}, "Ga 4p": {"electrons_per_atom": 3.0, "centre_eV": -3.03, "lower_mark_eV": -5.7, "upper_mark_eV": -0.6}}, "states_at_the_fermi_level_per_eV_per_atom": 0.32, "mean_states_per_eV_per_atom_in_ranges_from_the_fermi_level": {"−1.5 to 0 eV": 0.46, "−0.3 to 0 eV": 0.38, "0 to 0.3 eV": 0.26, "0 to 1.5 eV": 0.27}, "shares_at_the_fermi_level_percent": {"Sc 3d": 51, "Ga 4p": 20, "Cu 3d": 14, "Ga 4s": 1, "the rest": 14}, "states_at_the_fermi_level_per_eV_per_atom_of_its_element": {"Sc 3d": 0.66, "Cu 3d": 0.091, "Ga 4s": 0.017, "Ga 4p": 0.26}}, "ground_state": {"method": "r²SCAN", "program": "our DFT code", "energy_above_hull_meV_per_atom": 21, "magnetic_order": "none"}, "notes_on_the_results": {"notes": ["Within 1.5 eV of the Fermi level the density of states, per eV and atom and averaged over about 0.1 eV, is highest (0.51) at −1.45 eV. Within 1.5 eV of the Fermi level it is lowest (0.19) at +0.55 eV."]}, "run_times": {"this_property": ["Our DFT code, r²SCAN single point with density of states (4 atoms, 10×10×10 k-mesh, 19×19×19 k-mesh for the density of states): 13 s on 4 vCPUs (AMD EPYC)."]}}